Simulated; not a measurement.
{"formula": "ZrGe2O6", "space_group": "P-31m", "property": "relaxed structure and formation energy", "method": {"name": "r²SCAN", "program": "dft", "known_error": "On oxides and halides in our tests, it missed measured formation enthalpies by 0.07 eV per atom and volumes by 1% on average. Its competing phases and elements may have used one too. Put on one zero, their energies agreed within 0.13 meV per atom in nine of ten, but about one magnetic run in fifty ended in another state."}, "notes": ["A learned potential took the relaxation's first steps, and DFT finished it. No distortion of lower symmetry was looked for, except any that an order of spins or orbitals brings, so the crystal may be unstable against one.", "The hull is built from a list of measured and predicted phases of these elements, in the same method. Most of those were relaxed by a learned potential and then loosely by DFT, which in a few left the potential's cell as it was.", "In our tests the cohesive energies of 22 transition metals missed by 0.4 eV per atom on average, and a compound carries its elements' errors in proportion.", "The formation energy is relative to ω-Zr (lower in r²SCAN than its usual form), diamond Ge and O₂ molecules.", "The gap in r²SCAN is typically 20 to 30% too narrow, by our tests."], "structure": {"cell": {"a": 4.871, "c": 4.579}, "sites": [["Zr", "1a", 0, 0, 0], ["Ge", "2d", "1/3", "2/3", 0.5], ["O", "6k", 0.3528, 0, 0.2736]], "relaxed_in": "r²SCAN", "before_relaxation": {"source": "a calculated one, made by putting other elements into a structure from the Materials Project or the Crystallography Open Database and relaxing it with the learned potential PET-OMat", "space_group": "P-31m", "cell": {"a": 4.932, "c": 4.615}, "sites": [["Zr", "1a", 0, 0, 0], ["Ge", "2d", "1/3", "2/3", 0.5], ["O", "6k", 0.3508, 0, 0.2723]]}}, "values": {"formation_energy_eV_per_atom": -2.438, "energy_above_hull_meV_per_atom": 35, "cohesive_energy_eV_per_atom": 5.83, "band_gap_eV": 4.15, "gap_is_direct": false, "least_direct_gap_eV": 4.31, "density_g_per_cm3": 5.87, "volume_Å3_per_atom": 10.45, "magnetic_order": "none", "dimensions_of_bonding": 3, "is_polar": false, "nearest_neighbours_Å": {"Ge–O": 1.89, "Zr–O": 2.13}, "neighbours": {"Zr": "6 O at 2.13 Å [ZrO₆ octahedron]", "Ge": "6 O at 1.89 Å [GeO₆ octahedron, angles 84 to 93°]", "O": "2 Ge at 1.89 Å (96° apart) and 1 Zr at 2.13 Å"}, "shortest_distances_of_other_pairs_Å": {"Ge–Ge": 2.81, "Zr–Ge": 3.63}, "lowest_mixture_of_other_formulas": [{"formula": "ZrGeO4", "space_group": "I4_1/a", "share_of_atoms": 0.667, "formation_energy_eV_per_atom": -2.801, "structure_is_from": "the Materials Project"}, {"formula": "GeO2", "space_group": "P4_2/mnm", "share_of_atoms": 0.333, "formation_energy_eV_per_atom": -1.818, "structure_is_from": "the Materials Project"}], "energy_above_that_mixture_meV_per_atom": 35}, "notes_on_the_results": {"notes": ["Through its 6 O, Zr shares corners with 12 Ge. Through its 6 O, Ge shares edges with 3 Ge, and corners with 6 Zr.", "Another structure of this formula, one from Alexandria in space group C2/c, lies 34 meV per atom above the crystal.", "No moments survive from a start with parallel spins.", "The band gap is indirect, from a point near k = (0.22, 0.07, 0) to a point near k = (0.33, 0.33, 0.22). The least direct gap lies at a point near k = (0.46, 0, 0). Here k is in the reciprocal axes of the conventional cell."]}, "run_times": {"relaxation_and_ground_state": ["The learned potential PET-MAD, first guess at the structure, which DFT may not use (9 atoms): 13 s on 4 vCPUs (Intel Xeon).", "r²SCAN single point, 2 runs (9 atoms): 7 s (5×5×5 k-mesh, spin-polarised) and 8 s (8×8×8 k-mesh) on 4 vCPUs (AMD EPYC).", "r²SCAN relaxation (9 atoms, 5×5×5 k-mesh, 5 steps): 6 s on 4 vCPUs (AMD EPYC).", "r²SCAN single point with band energies, 3 runs (9 atoms, 5×5×5 k-mesh): from 6 s (bands at 12 k-points) to 10 s (bands at 107 k-points) on 4 vCPUs, summing to 23 s.", "Together these used 3.8 vCPU-minutes."]}}